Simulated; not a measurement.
{"formula": "K3Ni2O4", "space_group": "P2_1/m", "property": "band gap", "method": {"name": "HSE06, without phonons or spin–orbit coupling", "program": "dft", "known_error": "In our tests on 44 magnetic insulators of 3d metals, HSE06 missed the measured gap, mostly an edge of absorption, by 0.7 eV on average, and was usually too wide."}, "notes": ["The least direct gap is taken within one spin.", "HSE06's band edges were sought on its k-mesh, at points where the ground state's bands lie at or near their edges, and where its own levels pointed to a narrower gap. So a place that symmetry doesn't fix is usually taken from those bands, and is only rough.", "Coordinates of k are in the reciprocal axes of the conventional cell.", "The remaining notes are on the crystal's structure and ground state.", "r²SCAN+U can choose the wrong magnetic order, or give one to a crystal that really has none.", "With a U, an order of the d orbitals can distort a crystal far more than it really does."], "caution": "The crystal's structure or ground state is in some doubt; see the notes after the results.", "structure": {"cell": {"a": 5.386, "b": 10.525, "c": 5.472, "beta": 112.19}, "sites": [["K", "2e", 0.2924, 0.25, 0.7078], ["K", "4f", 0.3472, 0.5719, 0.6472], ["Ni", "2a", 0, 0, 0], ["Ni", "2e", 0.9381, 0.25, 0.0745], ["O", "4f", 0.1378, 0.1159, 0.2772], ["O", "4f", 0.2602, 0.616, 0.1337]], "relaxed_in": "r²SCAN+U (U = 2.4 eV on Ni)", "starting_structure": "a measured one from the Crystallography Open Database"}, "values": {"band_gap_eV": 2.21, "gap_type": "indirect", "valence_top_at": "near k = (0.03, 0.39, −0.04)", "conduction_bottom_at": "zone-boundary point k = (0, 0, 0.5)", "least_direct_gap_eV": 2.29, "least_direct_gap_at": "near k = (0, 0.28, 0.48)", "sizes_of_the_largest_moments_within_atomic_spheres_μB": {"Ni": 0.8, "O": 0.1}}, "ground_state": {"method": "r²SCAN+U", "program": "dft", "energy_above_hull_meV_per_atom": 0, "band_gap_eV": 0.96, "magnetic_order": "ferromagnetic", "kind_of_order_is_decided_in_this_method": false}, "notes_on_the_results": {"notes": ["Both edges belong to the minority spin.", "The remaining notes are on the crystal's structure and ground state.", "The crystal's structure is within 0.1 Å of space group Cmcm.", "The crystal's relaxation began in space group Cmcm with 18 atoms in the primitive cell, and didn't keep that symmetry.", "The magnetic order is undecided, since the lowest states are too close to rank with confidence.", "The gap depends on the order: in r²SCAN+U and on the same k-points, another state, with opposed spins and no net moment, has a gap that is 0.06 eV wider."]}, "run_times": {"this_property": ["HSE06 single point with band energies (18 atoms, 24 k-points, bands at 6 k-points, spin-polarised): 95 s on 16 vCPUs (Intel Xeon)."]}}